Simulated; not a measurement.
{"formula": "CuSiO3·H2O", "space_group": "R-3", "property": "relaxed structure and ground state", "method": {"name": "BLYP", "program": "dft", "in_general": "The crystal is relaxed with density functional theory in a plane-wave PAW code, using BLYP, a GGA functional, with spin. DFT starts from a learned potential's guess (PET-MAD or PET-OMat) where that lies near the starting structure, and from the starting structure too where the guess goes far. A few collinear magnetic orders are tried wherever a moment survives, and the relaxation keeps the starting symmetry unless such an order lowers it. All this is at 0 K, for perfectly ordered crystals, without zero-point energy, spin–orbit coupling, a Hubbard U or long-range dispersion forces."}, "structure": {"cell": {"a": 14.909, "c": 7.924}, "sites": [["Cu", "18f", 0.0057, 0.407, 0.4358], ["H", "18f", 0.0261, 0.1479, 0.957], ["H", "18f", 0.059, 0.8915, 0.1927], ["Si", "18f", 0.0412, 0.8245, 0.5419], ["O", "18f", 0.0173, 0.7193, 0.4378], ["O", "18f", 0.0448, 0.8678, 0.0753], ["O", "18f", 0.0651, 0.5599, 0.3815], ["O", "18f", 0.0714, 0.1806, 0.4207]], "relaxed_in": "BLYP", "starting_structure": "a measured one from the Crystallography Open Database", "before_relaxation": {"space_group": "R-3", "cell": {"a": 14.566, "c": 7.778}, "sites": [["Cu", "18f", 0.0039, 0.4065, 0.437], ["H", "18f", 0.04, 0.146, 0.941], ["H", "18f", 0.053, 0.891, 0.18], ["Si", "18f", 0.0418, 0.8244, 0.5413], ["O", "18f", 0.0188, 0.7193, 0.4359], ["O", "18f", 0.0398, 0.8578, 0.0785], ["O", "18f", 0.0656, 0.5588, 0.3806], ["O", "18f", 0.0715, 0.1809, 0.4173]]}}, "values": {"volume_Å3_per_atom": 10.59, "density_g_per_cm3": 3.09, "formation_energy_eV_per_atom": -1.556, "band_gap_eV": 0.94, "least_direct_gap_eV": 0.95, "magnetic_order": "antiferromagnetic", "net_spin_moment_μB_per_formula_unit": 0.0, "largest_atomic_spin_moment_μB": 0.59}, "measured": ["Measured at an unlisted temperature: a = 14.566 Å and c = 7.778 Å (Ribbe et al., American Mineralogist 62, 807, 1977; COD 9000576). The relaxed volume is 6.7% larger. In the measured cell, the relaxed fractional coordinates put every atom but H within 0.13 Å of its measured place, and every H within 0.26 Å. A measured place of H is often rough, above all where it was found with X-rays, which hardly see H and put it too near the atom that it is bonded to."], "notes_on_the_results": {"notes": ["Relaxed CuSiO₃·H₂O: space group R-3, 48 atoms in the primitive cell, 10.59 Å³ per atom, 3.09 g/cm³", "Neighbours: Cu has 5 O (4 at 1.98 to 2.04 and 1 at 2.64 Å) [1 more O at 2.82 Å]. H1 has 1 O at 1.00 Å, and faces 1 O at 1.70 Å (O–H···O 161°). H2 has 1 O at 0.98 Å, and faces 1 O at 1.93 Å (O–H···O 167°). Si has 4 O (1 at 1.63, 1 at 1.65 and 2 at 1.67 Å) [SiO₄ tetrahedron, angles 106 to 112°]. O1 and O3 have 1 Si at 1.63 to 1.65 Å and 2 Cu at 1.98 to 2.04 Å. O2 has 2 H at 0.98 and 1.00 Å (110° apart) and 1 Cu at 2.64 Å. O4 has 2 Si at 1.67 Å (132° apart). The shortest Cu–Cu distance is 3.04 Å, Si–Si 3.05 Å and Cu–Si 3.16 Å.", "DFT ends in this structure both from the starting structure and from a learned potential's guess.", "Formation energy: −1.556 eV per atom, from fcc Cu (space group Fm-3m), H₂ molecules, Si (space group Fd-3m) and O₂ molecules.", "Magnetism: antiferromagnetic, with no net moment. Spins are opposed in all of the Cu–Cu pairs at 3.04 Å and in all at 3.21 Å. The spins form (001) layers 1.0 to 1.6 Å apart, two up and two down. The moments within atomic spheres, whose radii are about 0.4 of each atom's shortest bond and so grow with it, are Cu ±0.59 μB.", "This is the lowest state found from 13 collinear starts. On the structure relaxed from parallel spins, rougher runs with fewer k-points give the states these energies in meV per Cu, by the share of Cu–Cu pairs that are opposed: this order (all at 3.02 Å and all at 3.22 Å), −29; all at 3.02 Å and 2/3 at 3.22 Å, −22; none at 3.02 Å and all at 3.22 Å, −22; 2/3 at 3.02 Å and 2/3 at 3.22 Å, −19.5; parallel, 0. With each relaxed and with the full k-points, this state lies 31 meV per Cu below parallel spins. The list leaves out further states, from −16.9 up.", "Band gap (BLYP): 0.94 eV, indirect. The least direct gap is 0.95 eV. That is in the zone of the magnetic cell, which is twice as large as the crystal's primitive cell and folds its bands."]}, "run_times": {"this_calculation": ["The learned potential PET-MAD, first guess at the structure, which DFT may not use (48 atoms): 19 s on 4 vCPUs (Intel Xeon).", "BLYP single point, 17 runs (spin-polarised): from 6 s (48 atoms, 3×3×3 k-mesh) to 33 s (96 atoms, 16 k-points, light settings) on 16 vCPUs, summing to 5.5 min.", "BLYP single point (48 atoms, 28 k-points, light settings): 15 s on 4 vCPUs (AMD EPYC).", "BLYP relaxation, 5 runs (spin-polarised): from 13 s (48 atoms, 80 k-points, 2 steps) to 38 s (96 atoms, 3×3×3 k-mesh, 8 steps) on 16 vCPUs, summing to 2.4 min.", "BLYP single point with band energies, 2 runs (96 atoms, 54 k-points, spin-polarised): 67 s (bands at 6 k-points) and 2.0 min (bands at 26 k-points) on 16 vCPUs (Intel Xeon).", "Together these used 3.0 vCPU-hours."]}}